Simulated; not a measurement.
{"what": "The passage of one W atom through monolayer InSe with no defect.", "series": ["Metals through monolayer InSe with no defect (the metal changes)", "W through openings in monolayer InSe (the opening changes)", "W through sheets with no defect (the sheet changes)"], "method": "Plane-wave PAW DFT in our DFT code, with a smooth cutoff about 450 eV, Gaussian smearing of 0.01 eV, a dipole correction and a search for lower electronic states at each minimum and top. Structures, and every value that names no other method, are from r²SCAN+rVV10 on Γ alone, at its own lattice constant. The values of HSE06+rVV10, rev-vdW-DF2, RPBE are single points at those structures, and not their own minima or saddles. HSE06's rVV10 has our DFT code's own fitted damping. RPBE has no dispersion. Each value under energies includes the change that r²SCAN+rVV10 gave on a Γ-centred 3×3 k-mesh. The periodic cell is neutral, with one guest, and the sheet free-standing, with no substrate, metal film or field. Energies are static, with no zero-point or thermal terms, and with collinear spin and no spin–orbit coupling.", "search": "The learned potential PET-MAD-S 1.6 proposed the structures: it dropped the atom on up to ten spots of each face (or of one, where they're alike) and put it at 16 random places in the sheet, all within 2.9 Å of the cell's middle, and relaxed 5 ways through, of which 1 had its minima relaxed in DFT. The minima and tops given here were then relaxed in r²SCAN+rVV10, with every atom free and the cell fixed, the tops by a climbing elastic band. The atom was also dropped on any of the usual sites that those lacked in r²SCAN+rVV10 itself. The path is the lowest over all those hops, which may be joined through copies by symmetry. Hops that looked far lower than the highest weren't climbed. No path was tried on which the atom stays behind in place of one of the sheet's, so a lower route may exist.", "lab_check": "The barriers are unchecked, as we found no measured one for a metal's passage through a known opening. Against related measurements, mostly on supported sheets or bulk crystals, r²SCAN+rVV10 missed two of our marks. Taking a top under the free atom's energy plus 0.3 eV as passable, it gave 4 of 5 reported outcomes (3 of them inferred with DFT's help), but not the only one that was blocked, Au at bilayer silica. For K on graphene it gave a binding 46% (0.46 eV) stronger, and a height just over 7% lower, than those on graphite, against marks of 25% and 7%. It met our marks on 6 bond lengths in graphene's holes (1.2% off on average; 4 are EXAFS fits of N-doped carbon powders) and on adatoms' sites and magnetism (5 of 6 right, but not Co's site).", "known_errors": "The search can miss a lower path or minimum. A second one, with other random starts and twice the effort, moved 5 of 58 random cases' barriers by over 0.1 eV: one down by 0.4 eV (53%), and four up by 8 to 14%. Another learned potential led DFT to a barrier over 0.1 eV lower in 2 of 27 (by 4 to 5%), and to such a deeper minimum in 1 of 28 (by 7% of its binding). Cells about twice as large moved 10 barriers by 0.05 eV on average (1.5% of their mean, but 45% of the smallest), and their binding energies by up to 7%, though the cases that depend most on the k-mesh weren't among them. In 4 cases VASP, on the same structures, differed by up to 0.02 eV in the barrier (at most 8%) and up to 0.13 eV in the binding energy (29% of that one).", "definitions": "A minimum counts if the guest has pulled none of the sheet's atoms from its place, or else only where no other was found. A landing is the lowest such one that an atom dropped from that side relaxed into, which can lie within the sheet, or at which the proposed paths stopped at over 3.2 Å from the middle on that side, if the way from there has the same top. A barrier is the path's top over that landing, so it leaves out the energy to get away again afterwards. The binding energy is the free atom's and the empty sheet's, less that of the deepest minimum that counts, which needn't lie on the path. A height is over the sheet's middle plane, as that lies about the atom. The solid metal is bcc W. An atom is out of its place if it has lost over half of its bonds or, except at a landing, if the guest has taken its site. Such exchanges weren't searched for, and can lie much deeper.", "empty_sheet": {"cell": "In32Se32", "unstrained_lattice_constant_A": 4.007, "faces_are_alike": true, "widest_straight_channel_radius_to_the_nuclei_A": 2.31, "cell_moment_muB": {"r²SCAN+rVV10": 0.0, "HSE06+rVV10": 0.0, "rev-vdW-DF2": 0.0, "RPBE": 0.0}, "highest_filled_and_lowest_empty_level_from_the_upper_vacuum_eV": {"r²SCAN+rVV10": [-6.32, -4.19], "HSE06+rVV10": [-6.59, -4.11]}}, "free_atom_moment_muB": {"r²SCAN+rVV10": 6.0, "HSE06+rVV10": 6.0, "rev-vdW-DF2": 6.0, "RPBE": 6.0}, "outcome": "A trap lies on the path, out of which the atom has to climb about 2.5 eV in r²SCAN+rVV10, more than the barrier from above.", "energies": {"barrier_from_above_eV": {"r²SCAN+rVV10": 0.16, "HSE06+rVV10": 0.11, "rev-vdW-DF2": 0.15, "RPBE": 0.26}, "binding_energy_eV": {"r²SCAN+rVV10": 3.6, "HSE06+rVV10": 3.74, "rev-vdW-DF2": 4.03, "RPBE": 3.1}, "top_over_the_free_atom_eV": {"r²SCAN+rVV10": -1.06, "HSE06+rVV10": -1.11, "rev-vdW-DF2": -1.42, "RPBE": -0.67}, "top_over_the_deepest_minimum_eV": {"r²SCAN+rVV10": 2.54, "HSE06+rVV10": 2.63, "rev-vdW-DF2": 2.61, "RPBE": 2.43}, "deepest_minimum_over_the_solid_metal_eV": {"r²SCAN+rVV10": 4.76}, "top_over_the_solid_metal_eV": {"r²SCAN+rVV10": 7.3}}, "agreement": {"barrier_from_above": "The 4 functionals span 0.15 eV (94% of r²SCAN+rVV10's value), and agree on the sign.", "binding_energy": "The 4 functionals span 0.93 eV (26% of r²SCAN+rVV10's value), and agree on the sign.", "top_over_the_free_atom": "The 4 functionals span 0.75 eV (71% of r²SCAN+rVV10's value), and agree on the sign."}, "landing_from_above": {"height_A": 4.33, "nearest_neighbours_A": {"Se": [2.73, 2.73, 2.73]}, "guest_hirshfeld_moment_muB": 4.52, "guest_bader_charge_e": 0.43, "largest_move_of_a_sheet_atom_A": 0.12, "cell_moment_muB": {"r²SCAN+rVV10": 6.0, "HSE06+rVV10": 6.0, "rev-vdW-DF2": 6.0, "RPBE": 6.0}, "highest_filled_and_lowest_empty_level_from_the_upper_vacuum_eV": {"r²SCAN+rVV10": [-4.69, -4.17], "HSE06+rVV10": [-4.84, -4.09]}}, "deepest_minimum": {"height_A": -0.0, "nearest_neighbours_A": {"In": [2.75, 2.75, 2.76, 2.76, 2.76, 2.76]}, "guest_hirshfeld_moment_muB": 1.44, "guest_bader_charge_e": 0.02, "largest_move_of_a_sheet_atom_A": 0.39, "cell_moment_muB": {"r²SCAN+rVV10": 2.0, "HSE06+rVV10": 2.0, "rev-vdW-DF2": 2.0, "RPBE": 2.0}, "highest_filled_and_lowest_empty_level_from_the_upper_vacuum_eV": {"r²SCAN+rVV10": [-5.62, -4.33], "HSE06+rVV10": [-5.91, -4.21]}}, "top_of_the_path": {"height_A": 3.85, "nearest_neighbours_A": {"Se": [2.61, 2.61, 2.76], "In": [3.04]}, "guest_hirshfeld_moment_muB": 4.19, "guest_bader_charge_e": 0.44, "largest_move_of_a_sheet_atom_A": 0.21, "cell_moment_muB": {"r²SCAN+rVV10": 6.0, "HSE06+rVV10": 6.0, "rev-vdW-DF2": 6.0, "RPBE": 6.0}, "highest_filled_and_lowest_empty_level_from_the_upper_vacuum_eV": {"r²SCAN+rVV10": [-4.53, -4.21], "HSE06+rVV10": [-4.56, -4.13]}, "energy_of_bending_the_sheet_alone_eV": 0.28}, "path": {"about": "From above to below, in r²SCAN+rVV10, without the finer mesh. Energies count from the landing from above, and the images' include the smearing's entropy.", "steps": [{"minimum_eV": 0.0, "height_A": 4.33, "nearest_neighbours_A": {"Se": [2.73, 2.73, 2.73]}}, {"hop": "climbed", "top_eV": 0.11, "images_height_A": [4.33, 3.85, 2.92, 2.84, 2.96, 2.74], "images_eV": [0.0, 0.11, -1.12, -2.0, -2.06, -2.31], "images_cell_moment_muB": [6.0, 6.0, 4.0, 2.0, 2.0, 0.0]}, {"minimum_eV": -2.31, "height_A": 2.74, "nearest_neighbours_A": {"Se": [2.22, 2.71, 2.71], "In": [2.7, 2.7, 2.94]}}, {"hop": "climbed", "top_eV": -0.93, "images_height_A": [2.74, 2.71, 2.38, 1.17, 0.81, 0.86, 0.56, -0.0], "images_eV": [-2.31, -1.88, -0.93, -1.12, -1.43, -1.94, -1.85, -2.35], "images_cell_moment_muB": [0.0, 0.0, 0.0, 0.0, 0.0, 0.0, 2.0, 2.0], "its_dips_relaxed": [{"minimum_eV": -2.02, "height_A": 0.84, "nearest_neighbours_A": {"Se": [2.43], "In": [2.68, 2.68, 2.68, 2.9, 2.9, 2.9]}}]}, {"minimum_eV": -2.35, "height_A": -0.0, "nearest_neighbours_A": {"In": [2.75, 2.75, 2.76, 2.76, 2.76, 2.76]}}, {"hop": "not climbed, as it looked far lower than the highest"}, {"minimum_eV": -2.31, "height_A": -2.74, "nearest_neighbours_A": {"Se": [2.22, 2.71, 2.71], "In": [2.7, 2.7, 2.94]}}, {"hop": "a copy of another by symmetry", "top_eV": 0.11, "images_height_A": [-2.74, -2.96, -2.84, -2.92, -3.85, -4.33], "images_eV": [-2.31, -2.06, -2.0, -1.12, 0.11, 0.0], "images_cell_moment_muB": [0.0, 2.0, 2.0, 4.0, 6.0, 6.0]}, {"minimum_eV": 0.0, "height_A": -4.33, "nearest_neighbours_A": {"Se": [2.73, 2.73, 2.73]}}]}, "structures": {"about": "Cartesian positions in Å, from r²SCAN+rVV10, of the guest and of 24 of the sheet's atoms about its way.", "cell": [[16.03, 0.0, 0.0], [-8.015, 13.882, 0.0], [0.0, 0.0, 19.0]], "empty": ["In 0.00 2.31 1.39", "In 0.00 2.31 -1.39", "Se 2.00 1.16 2.67", "Se 2.00 1.16 -2.67", "Se 0.00 4.63 2.67", "Se 0.00 4.63 -2.67", "In 2.00 -1.16 1.39", "In 2.00 -1.16 -1.39", "Se 4.01 -2.31 2.67", "Se 4.01 -2.31 -2.67", "In 4.01 2.31 1.39", "In 4.01 2.31 -1.39", "Se -4.01 -2.31 2.67", "Se -4.01 -2.31 -2.67", "In -4.01 2.31 1.39", "In -4.01 2.31 -1.39", "Se -2.00 1.16 2.67", "Se -2.00 1.16 -2.67", "In 0.00 -4.63 1.39", "In 0.00 -4.63 -1.39", "In -2.00 -1.16 1.39", "In -2.00 -1.16 -1.39", "Se 0.00 -2.31 2.67", "Se 0.00 -2.31 -2.67"], "landing_from_above": ["W 0.00 0.00 4.33", "In 0.00 2.35 1.36", "In 0.00 2.32 -1.44", "Se 1.92 1.11 2.73", "Se 2.02 1.17 -2.68", "Se 0.00 4.63 2.67", "Se 0.00 4.64 -2.68", "In 2.03 -1.17 1.36", "In 2.01 -1.16 -1.44", "Se 4.01 -2.31 2.67", "Se 4.02 -2.32 -2.68", "In 4.01 2.31 1.42", "In 4.03 2.33 -1.39", "Se -4.01 -2.31 2.67", "Se -4.02 -2.32 -2.68", "In -4.01 2.31 1.42", "In -4.03 2.33 -1.39", "Se -1.92 1.11 2.73", "Se -2.02 1.17 -2.68", "In 0.00 -4.63 1.42", "In 0.00 -4.65 -1.39", "In -2.03 -1.17 1.36", "In -2.01 -1.16 -1.44", "Se 0.00 -2.22 2.73", "Se 0.00 -2.33 -2.68"], "deepest_minimum": ["W -2.01 1.16 0.00", "In -0.05 2.29 1.58", "In -0.05 2.29 -1.58", "Se 2.04 1.16 2.70", "Se 2.04 1.16 -2.70", "Se 0.01 4.66 2.70", "Se 0.02 4.66 -2.70", "In 1.98 -1.14 1.39", "In 1.98 -1.14 -1.39", "Se 3.99 -2.31 2.66", "Se 4.00 -2.31 -2.66", "In 4.01 2.32 1.39", "In 4.01 2.32 -1.39", "Se -4.03 -2.35 2.70", "Se -4.02 -2.35 -2.70", "In -3.96 2.29 1.58", "In -3.96 2.28 -1.58", "Se -2.00 1.16 3.06", "Se -2.00 1.15 -3.06", "In -0.01 -4.63 1.39", "In 0.00 -4.64 -1.39", "In -2.01 -1.10 1.58", "In -2.00 -1.10 -1.58", "Se 0.02 -2.34 2.70", "Se 0.02 -2.35 -2.70"], "top_of_the_path": ["W -0.28 -0.16 3.89", "In -0.02 2.40 1.37", "In 0.00 2.33 -1.42", "Se 1.88 1.09 2.72", "Se 2.00 1.15 -2.67", "Se 0.01 4.68 2.68", "Se 0.01 4.65 -2.68", "In 2.07 -1.22 1.37", "In 2.02 -1.17 -1.42", "Se 4.06 -2.33 2.68", "Se 4.03 -2.32 -2.68", "In 3.98 2.30 1.42", "In 4.00 2.31 -1.39", "Se -3.99 -2.30 2.72", "Se -3.95 -2.28 -2.57", "In -4.13 2.37 1.33", "In -4.07 2.34 -1.46", "Se -2.05 1.36 2.73", "Se -2.01 1.14 -2.62", "In -0.01 -4.76 1.33", "In 0.00 -4.69 -1.46", "In -1.95 -1.13 1.54", "In -1.96 -1.13 -1.27", "Se 0.15 -2.46 2.73", "Se -0.02 -2.31 -2.62"]}, "run_times": ["relaxation with r²SCAN+rVV10 in our DFT code (4 atoms): 9 s on 8 vCPUs (AMD EPYC).", "starting structures, relaxed by the learned potential PET-MAD-S 1.6 (64 atoms): 29 s on 4 vCPUs (AMD EPYC).", "r²SCAN+rVV10 relaxations in our DFT code, with searches for lower electronic states, 11 runs (64 to 65 atoms): 48 to 472 s each on 16 vCPUs (AMD EPYC).", "a search for resting places and paths, by the learned potential PET-MAD-S 1.6 (65 atoms): 1,142 s on 8 vCPUs (AMD EPYC).", "r²SCAN+rVV10 climbing elastic band in our DFT code, with a search for lower electronic states at its top, 2 runs (65 atoms): 1,857 to 2,254 s each on 16 vCPUs (AMD EPYC).", "single points in our DFT code, with searches for lower electronic states, by r²SCAN+rVV10, rev-vdW-DF2, RPBE, 5 runs (1 to 65 atoms): 36 to 507 s each on 16 vCPUs (AMD EPYC).", "HSE06+rVV10 single point in our DFT code, started from r²SCAN+rVV10's, with searches for lower electronic states, 5 runs (1 to 65 atoms): 16 to 34 s each on one H200.", "single points in our DFT code, with searches for lower electronic states, by r²SCAN+rVV10 (64 atoms): 53 s on 16 vCPUs (AMD EPYC).", "r²SCAN+rVV10 relaxation of the solid metal in our DFT code (1 atoms): 9 s on 8 vCPUs (AMD EPYC)."]}